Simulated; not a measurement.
{"formula": "Y2Zr3Zn2", "space_group": "R3m", "property": "surface energy and work function", "of": {"face": "(0 1 -1 2)", "terminations": ["Zr, with Zr at 0.78 Å and Zn at 1.06 Å beneath it as cut", "Y, with Y at 0.55 Å and Zr at 1.25 Å beneath it as cut"]}, "method": {"name": "r²SCAN on a slab", "program": "dft", "known_error": "In our r²SCAN tests, work functions were 0.2 eV too low on average and up to 0.7 (37 faces of 16 crystals), and five elements' mean surface energies within 21% of measurement; compounds' are untested."}, "notes": ["The surface stress is rough: in our test on one face of a metal, it went from 0.8 to 1.9 N/m with the mesh and the thickness.", "The cut breaks 15.1 Y–Zr (3.28 to 3.48 Å), 10.1 Y–Zn (2.98 to 3.13 Å), 10.1 Zr–Zr (2.88 to 3.28 Å), 2.5 Y–Y (3.63 Å) and 2.5 Zr–Zn (3.12 Å) bonds per nm², for the two new faces together.", "The slab's two sides differ, so its energy and stress are their means, and any pair of numbers is in the order of the terminations.", "The slab is bare and stoichiometric. A learned potential (PET-OMat) chose its cut and starting positions, from which r²SCAN relaxed it, with its middle held. A reconstruction may have been missed, and no other thickness was tried."], "structure": {"cell": {"a": 4.982, "c": 22.344}, "sites": [["Y", "3a", 0, 0, 0], ["Y", "3a", 0, 0, 0.4324], ["Zr", "3a", 0, 0, 0.1753], ["Zr", "3a", 0, 0, 0.5791], ["Zr", "3a", 0, 0, 0.8448], ["Zn", "3a", 0, 0, 0.2993], ["Zn", "3a", 0, 0, 0.7108]], "relaxed_in": "r²SCAN", "starting_structure": "a calculated one from the Open Quantum Materials Database", "slab": {"atoms": 28, "thickness_A": 16.1, "surface_cell": {"a": 4.98, "b": 7.98, "gamma": 90.0}}}, "values": {"mean_surface_energy_J_per_m2": 1.63, "work_function_eV": [3.13, 2.98], "mean_tensile_surface_stress_averaged_over_directions_N_per_m": 1.3, "outer_atoms_move_out_from_slab_middle_A": [{"Zr": -0.32}, {"Y": -0.19}]}, "ground_state": {"method": "r²SCAN", "program": "dft", "energy_above_hull_meV_per_atom": 50, "magnetic_order": "none"}, "notes_on_the_results": {"notes": ["Another cut of this face gives 1.6 J/m², as the mean of its two sides."]}, "run_times": {"this_property": ["The learned potential PET-OMat, first guess at the structure, which DFT may not use (7 atoms): 8 s on 4 vCPUs (Intel Xeon).", "The learned potential PET-OMat, screening and relaxations of candidate slabs, 3 runs (at most 112 atoms): from 46 s (1 face) to 3.6 min (14 faces) on 16 vCPUs (AMD EPYC), summing to 5.3 min.", "r²SCAN relaxation in a fixed cell, 6 runs (cell with vacuum): from 18 s (14 atoms, 64 k-points, 4 steps) to 5.2 min (56 atoms, 20 k-points, 7 steps) on 16 vCPUs (Intel Xeon), summing to 15 min.", "r²SCAN single point, 3 runs: from 51 s (14 atoms, 121 k-points, cell with vacuum) to 3.4 min (7 atoms, 1,309 k-points) on 4 vCPUs (Intel Xeon), summing to 5.8 min.", "r²SCAN single point, 8 runs: from 38 s (28 atoms, 77 k-points, cell with vacuum) to 6.9 min (56 atoms, 42 k-points, cell with vacuum) on 16 vCPUs, summing to 20 min.", "Together these used 11 vCPU-hours.", "These runs were for 6 cuts of its faces together."]}}